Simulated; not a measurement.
{"formula": "Lu2Fe2O7", "space_group": "Fd-3m", "property": "magnetic ground state among collinear orders", "method": {"name": "r²SCAN+U (U = 2.5 eV on Fe)", "program": "dft", "known_error": "On oxides and halides with a U in our tests, it told rightly whether a magnet has a net moment or is an antiferromagnet in 158 of 184, missed measured ordered moments by 0.3 μB on average, and gave an order to 10 of 11 that really have none. Its competing phases and elements may have used any of our builds. Put on one zero, their energies agreed within 0.13 meV per atom in nine of ten, but about one magnetic run in fifty ended in another state."}, "notes": ["The moments are spins alone, and a site's is that within a sphere whose radius is about 0.4 of its atom's shortest bond.", "The polarisation is averaged over about 0.1 eV."], "caution": "Some of these results are doubtful; see the notes after them.", "values": {"magnetic_order": "ferromagnetic", "kind_of_order_is_decided_in_this_method": true, "net_moment_μB_per_formula_unit": 8.0, "magnetisation_T": 0.77, "site_moments_μB": {"Fe": 3.6}, "spin_polarisation_at_fermi_level_percent": 100, "whole_band_gap_of_the_insulating_spin_eV": 2.12, "list_of_orders": [{"order": "parallel spins", "energy_meV_per_magnetic_atom": 0}, {"order": "spins opposed in 1/4 of the Fe–Fe pairs at 3.51 Å and half at 6.07 Å", "energy_meV_per_magnetic_atom": 34}, {"order": "spins opposed in 1/3 of the Fe–Fe pairs at 3.51 Å and 2/3 at 6.07 Å", "energy_meV_per_magnetic_atom": 62}, {"order": "spins opposed in 2/3 of the Fe–Fe pairs at 3.51 Å and 1/3 at 6.07 Å", "energy_meV_per_magnetic_atom": 85}]}, "structure": {"origin_choice": 2, "cell": {"a": 9.914}, "sites": [["Lu", "16c", 0, 0, 0], ["Fe", "16d", 0.5, 0.5, 0.5], ["O", "8a", 0.125, 0.125, 0.125], ["O", "48f", 0.4167, 0.125, 0.125]], "relaxed_in": "r²SCAN+U (U = 2.5 eV on Fe)", "starting_structure": "a guess, made by putting other elements into another crystal's structure, and relaxing or resizing it with learned potentials"}, "ground_state": {"method": "r²SCAN+U", "program": "dft", "energy_above_hull_meV_per_atom": 30}, "notes_on_the_results": {"notes": ["By their coarse meshes of k-points, the list's energies can be several meV off.", "This is the lowest state found from six collinear starts. The list's distances and energies, per Fe, are from rougher runs with fewer k-points, on the structure relaxed from parallel spins. With the two compared states relaxed and with the full k-points, the best other state lies 22 meV per Fe higher. The list leaves out further states, from +124 up.", "The Fe ions lie on a symmetry axis and, by a rough count from the net moment, may have their d level partly filled, and no run started from a Jahn–Teller distortion that alternates from ion to ion. So r²SCAN+U could have missed a gap that needs such a distortion, or an order of the orbitals or charges.", "The electrons with a U may settle in several states, and this is the lowest that a search found in this cell.", "It is a half-metal, with its gap in the minority spin.", "The crystal comes out as a metal with its U, which suits insulators: a U favours moments, and an order of charges or orbitals that would open a gap can be missed."]}}